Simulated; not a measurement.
{"formula": "TmRuSi", "space_group": "Pnma", "property": "shifts of the vibrations at Γ with pressure", "method": {"name": "harmonic modes at Γ, from force constants by perturbation theory in r²SCAN, in cells with 2% less and more volume, with the shape and atoms relaxed", "program": "Our DFT code, with our own scripts for the modes and their slopes", "known_error": "In our only test on a metal, Sb, the slope was nearly twice the measured one, while in 14 insulators without moments, half of 62 measured slopes, all under 10 cm⁻¹ per GPa, were met within 0.4."}, "notes": ["A Grüneisen parameter is −d ln ν/d ln V, and a slope is that times the frequency over the bulk modulus, both at zero pressure and 0 K.", "In our tests, two codes' Grüneisen parameters differed by up to 0.15 for lines above 170 cm⁻¹, and mostly by up to 0.4 for those from 90 to 150, and none under 90 was compared. For a line near 90 cm⁻¹ that pressure softens fast, they were −5.9 and −4.4.", "In our tests on 20 non-magnetic metals in r²SCAN, 1.5 times the k-points along each axis changed the highest line's Grüneisen parameter by 3% or less in 18, and by 10 and 14% in the other two.", "The k-points can move a metal's low modes far: in our tests a denser mesh raised one by half in one metal, and made a large imaginary one real in another.", "Our tests of these vibrations against measurement had no crystal with a partly filled 4f shell in the core.", "The remaining notes are on the crystal's structure and ground state.", "Tm is calculated as trivalent, with its 4f electrons held in the core, so their moment and levels are left out. Its PAW file is pslibrary's, regenerated with an added f projector that was set by agreement with VASP."], "caution": "Some of these results are doubtful; see the notes after them.", "values": {"highest_mode_slope_cm-1_per_GPa": 3.7, "highest_mode_gruneisen_parameter": 1.52, "least_gruneisen_parameter_of_modes_from_50_cm-1": 1.2, "modes": [{"frequency_cm-1": 90, "symmetry": "Ag", "allowed_in": "Raman", "gruneisen_parameter": 2.2, "slope_cm-1_per_GPa": 1.3, "kinetic_energy_and_motion": "Tm 100%"}, {"frequency_cm-1": 93, "symmetry": "B3u", "allowed_in": "infrared", "gruneisen_parameter": 2.2, "slope_cm-1_per_GPa": 1.4, "kinetic_energy_and_motion": "Tm 84%, Ru 15%"}, {"frequency_cm-1": 99, "symmetry": "B2g", "allowed_in": "Raman", "gruneisen_parameter": 1.7, "slope_cm-1_per_GPa": 1.1, "kinetic_energy_and_motion": "Tm 93%"}, {"frequency_cm-1": 103, "symmetry": "Au", "allowed_in": "neither Raman nor infrared", "gruneisen_parameter": 1.7, "slope_cm-1_per_GPa": 1.2, "kinetic_energy_and_motion": "Tm 93%"}, {"frequency_cm-1": 105, "symmetry": "B1g", "allowed_in": "Raman", "gruneisen_parameter": 1.6, "slope_cm-1_per_GPa": 1.1, "kinetic_energy_and_motion": "Tm 91%"}, {"frequency_cm-1": 107, "symmetry": "B1u", "allowed_in": "infrared", "gruneisen_parameter": 1.2, "slope_cm-1_per_GPa": 0.8, "kinetic_energy_and_motion": "Tm 73%, Ru 20%"}, {"frequency_cm-1": 113, "symmetry": "B3u", "allowed_in": "infrared", "gruneisen_parameter": 2.0, "slope_cm-1_per_GPa": 1.5, "kinetic_energy_and_motion": "Tm 53%, Ru 43%"}, {"frequency_cm-1": 115, "symmetry": "B3g", "allowed_in": "Raman", "gruneisen_parameter": 1.6, "slope_cm-1_per_GPa": 1.2, "kinetic_energy_and_motion": "Tm 76%, Ru 23%"}, {"frequency_cm-1": 121, "symmetry": "Ag", "allowed_in": "Raman", "gruneisen_parameter": 1.3, "slope_cm-1_per_GPa": 1.1, "kinetic_energy_and_motion": "Tm 90%"}, {"frequency_cm-1": 133, "symmetry": "Au", "allowed_in": "neither Raman nor infrared", "gruneisen_parameter": 1.5, "slope_cm-1_per_GPa": 1.4, "kinetic_energy_and_motion": "Ru 89%"}, {"frequency_cm-1": 133, "symmetry": "B2g", "allowed_in": "Raman", "gruneisen_parameter": 1.7, "slope_cm-1_per_GPa": 1.5, "kinetic_energy_and_motion": "Tm 99%"}, {"frequency_cm-1": 135, "symmetry": "B2u", "allowed_in": "infrared", "gruneisen_parameter": 1.9, "slope_cm-1_per_GPa": 1.7, "kinetic_energy_and_motion": "Ru 60%, Tm 40%"}, {"frequency_cm-1": 136, "symmetry": "B1u", "allowed_in": "infrared", "gruneisen_parameter": 1.9, "slope_cm-1_per_GPa": 1.7, "kinetic_energy_and_motion": "Tm 58%, Ru 39%"}, {"frequency_cm-1": 138, "symmetry": "Ag", "allowed_in": "Raman", "gruneisen_parameter": 1.5, "slope_cm-1_per_GPa": 1.4, "kinetic_energy_and_motion": "Ru 88%"}, {"frequency_cm-1": 148, "symmetry": "B1u", "allowed_in": "infrared", "gruneisen_parameter": 2.0, "slope_cm-1_per_GPa": 2.0, "kinetic_energy_and_motion": "Ru 87%"}, {"frequency_cm-1": 153, "symmetry": "B1g", "allowed_in": "Raman", "gruneisen_parameter": 1.6, "slope_cm-1_per_GPa": 1.6, "kinetic_energy_and_motion": "Ru 92%"}, {"frequency_cm-1": 154, "symmetry": "B3g", "allowed_in": "Raman", "gruneisen_parameter": 1.4, "slope_cm-1_per_GPa": 1.5, "kinetic_energy_and_motion": "Ru 72%, Tm 24%"}, {"frequency_cm-1": 166, "symmetry": "B2g", "allowed_in": "Raman", "gruneisen_parameter": 2.0, "slope_cm-1_per_GPa": 2.2, "kinetic_energy_and_motion": "Ru 98%"}, {"frequency_cm-1": 174, "symmetry": "Ag", "allowed_in": "Raman", "gruneisen_parameter": 1.32, "slope_cm-1_per_GPa": 1.6, "kinetic_energy_and_motion": "Ru 94%"}, {"frequency_cm-1": 180, "symmetry": "B3u", "allowed_in": "infrared", "gruneisen_parameter": 1.91, "slope_cm-1_per_GPa": 2.3, "kinetic_energy_and_motion": "Ru 97%"}, {"frequency_cm-1": 188, "symmetry": "B2g", "allowed_in": "Raman", "gruneisen_parameter": 1.25, "slope_cm-1_per_GPa": 1.6, "kinetic_energy_and_motion": "Ru 92%"}, {"frequency_cm-1": 260, "symmetry": "Ag", "allowed_in": "Raman", "gruneisen_parameter": 2.33, "slope_cm-1_per_GPa": 4.1, "kinetic_energy_and_motion": "Si 89%; stretches Ru–Si"}, {"frequency_cm-1": 267, "symmetry": "B1u", "allowed_in": "infrared", "gruneisen_parameter": 2.26, "slope_cm-1_per_GPa": 4.1, "kinetic_energy_and_motion": "Si 90%; stretches Ru–Si"}, {"frequency_cm-1": 284, "symmetry": "B2g", "allowed_in": "Raman", "gruneisen_parameter": 1.93, "slope_cm-1_per_GPa": 3.7, "kinetic_energy_and_motion": "Si 92%; stretches Ru–Si"}, {"frequency_cm-1": 285, "symmetry": "B3u", "allowed_in": "infrared", "gruneisen_parameter": 1.83, "slope_cm-1_per_GPa": 3.5, "kinetic_energy_and_motion": "Si 96%; stretches Ru–Si"}, {"frequency_cm-1": 325, "symmetry": "Au", "allowed_in": "neither Raman nor infrared", "gruneisen_parameter": 1.53, "slope_cm-1_per_GPa": 3.4, "kinetic_energy_and_motion": "Si 95%; stretches Ru–Si"}, {"frequency_cm-1": 326, "symmetry": "B3g", "allowed_in": "Raman", "gruneisen_parameter": 1.65, "slope_cm-1_per_GPa": 3.6, "kinetic_energy_and_motion": "Si 94%; stretches Ru–Si"}, {"frequency_cm-1": 331, "symmetry": "B2u", "allowed_in": "infrared", "gruneisen_parameter": 1.6, "slope_cm-1_per_GPa": 3.6, "kinetic_energy_and_motion": "Si 90%; stretches Ru–Si"}, {"frequency_cm-1": 334, "symmetry": "B1g", "allowed_in": "Raman", "gruneisen_parameter": 1.55, "slope_cm-1_per_GPa": 3.5, "kinetic_energy_and_motion": "Si 93%; stretches Ru–Si"}, {"frequency_cm-1": 345, "symmetry": "B3u", "allowed_in": "infrared", "gruneisen_parameter": 1.59, "slope_cm-1_per_GPa": 3.7, "kinetic_energy_and_motion": "Si 89%; stretches Ru–Si"}, {"frequency_cm-1": 346, "symmetry": "B1u", "allowed_in": "infrared", "gruneisen_parameter": 1.6, "slope_cm-1_per_GPa": 3.8, "kinetic_energy_and_motion": "Si 87%; stretches Ru–Si"}, {"frequency_cm-1": 352, "symmetry": "Ag", "allowed_in": "Raman", "gruneisen_parameter": 1.63, "slope_cm-1_per_GPa": 3.9, "kinetic_energy_and_motion": "Si 94%; stretches Ru–Si"}, {"frequency_cm-1": 359, "symmetry": "B2g", "allowed_in": "Raman", "gruneisen_parameter": 1.52, "slope_cm-1_per_GPa": 3.7, "kinetic_energy_and_motion": "Si 98%; stretches Ru–Si"}], "bulk_modulus_GPa": 148, "percent_change_of_axes_for_1_percent_of_volume": {"a": 0.35, "b": 0.27, "c": 0.38}}, "structure": {"cell": {"a": 6.885, "b": 4.275, "c": 7.028}, "sites": [["Tm", "4c", 0.0129, 0.25, 0.1884], ["Ru", "4c", 0.3458, 0.25, 0.9347], ["Si", "4c", 0.1972, 0.25, 0.6066]], "relaxed_in": "r²SCAN", "starting_structure": "a calculated one from the Materials Project"}, "ground_state": {"method": "r²SCAN", "program": "our DFT code", "energy_above_hull_meV_per_atom": 0, "magnetic_order_without_4f_moments": "none"}, "notes_on_the_results": {"notes": ["If it's really a metal, free electrons largely hide the infrared lines.", "A separate calculation of its harmonic spectrum, by frozen waves, found no imaginary mode at its own wavevectors.", "The remaining notes are on the crystal's structure and ground state.", "Learned potentials relaxed some other structures of this formula and put them higher, and DFT didn't calculate them, so one may still be lower."]}, "run_times": {"this_property": ["Our DFT code, r²SCAN relaxation in a fixed cell, 8 runs (12 atoms, 400 k-points): from 12 s to 51 s (both of those: 3 steps) on 16 vCPUs, summing to 3.5 min.", "Our DFT code, r²SCAN DFPT Γ-point phonons with their ground state, 3 runs (12 atoms, 400 k-points): 17 to 23 min each on 16 vCPUs (Intel Xeon), summing to 59 min.", "Together these used 17 vCPU-hours."]}}